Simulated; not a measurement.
{"formula": "MnIn5", "space_group": "I4/mcm", "property": "relaxed structure and formation energy", "method": {"name": "r²SCAN", "program": "dft", "known_error": "On magnetic metals in our tests, it missed measured formation enthalpies by 0.08 eV per atom and volumes by 2% on average. Its competing phases and elements may have used any of our builds. Put on one zero, their energies agreed within 0.13 meV per atom in nine of ten, but about one magnetic run in fifty ended in another state."}, "notes": ["A learned potential took the relaxation's first steps, and DFT finished it. No distortion of lower symmetry was looked for, except any that an order of spins or orbitals brings, so the crystal may be unstable against one.", "The hull is built from a list of measured and predicted phases of these elements, in the same method. Most of those were relaxed by a learned potential and then loosely by DFT, which in a few left the potential's cell as it was.", "In our tests the cohesive energies of 22 transition metals missed by 0.4 eV per atom on average, and a compound carries its elements' errors in proportion.", "The states at the Fermi level are averaged over about 0.1 eV.", "A label such as In1 counts that element's sites, in the structure's order.", "Our list of phases has no other structure of this formula, so none was compared.", "r²SCAN can give a metal moments that are too large, or that the real one lacks, and can choose the wrong order."], "structure": {"cell": {"a": 7.22, "c": 11.103}, "sites": [["Mn", "4a", 0, 0, 0.25], ["In", "4c", 0, 0, 0], ["In", "16l", 0.154, 0.654, 0.1423]], "relaxed_in": "r²SCAN", "before_relaxation": {"source": "a guess, made by putting other elements into a known structure and scaling its cell", "space_group": "I4/mcm", "cell": {"a": 7.13, "c": 10.872}, "sites": [["Mn", "4a", 0, 0, 0.25], ["In", "4c", 0, 0, 0], ["In", "16l", 0.1503, 0.6503, 0.1432]]}}, "values": {"formation_energy_eV_per_atom": -0.012, "energy_above_hull_meV_per_atom": 21, "cohesive_energy_eV_per_atom": 2.55, "band_gap_eV": 0.0, "states_at_fermi_level_per_eV_per_atom": 0.47, "unenhanced_sommerfeld_coefficient_mJ_per_K2_per_mol_of_atoms": 1.11, "density_g_per_cm3": 7.22, "volume_Å3_per_atom": 24.12, "magnetic_order": "antiferromagnetic", "kind_of_order_is_decided_in_this_method": true, "net_moment_μB_per_formula_unit": 0.0, "dimensions_of_bonding": 3, "is_polar": false, "nearest_neighbours_Å": {"Mn–In": 2.78}, "neighbours": {"Mn": "10 In (2 at 2.78 and 8 at 2.98 Å)", "In1": "2 Mn at 2.78 Å (180° apart) and 8 In at 3.16 Å", "In2": "2 Mn at 2.98 Å and 7 In at 3.09 to 3.27 Å"}, "lowest_mixture_of_other_formulas": [{"formula": "MnIn4", "space_group": "Im-3m", "share_of_atoms": 0.833, "formation_energy_eV_per_atom": -0.039, "structure_is_by_analogy": true}, {"formula": "In", "share_of_atoms": 0.167}], "energy_above_that_mixture_meV_per_atom": 21}, "notes_on_the_results": {"notes": ["The formation energy is relative to antiferromagnetic δ-Mn (lower in r²SCAN than its usual form) and tetragonal In."]}, "run_times": {"relaxation_and_ground_state": ["The learned potential PET-OMat, first guess at the structure, which DFT may not use (12 atoms): 8 s on 4 vCPUs (Intel Xeon).", "r²SCAN single point, 4 runs (12 atoms, spin-polarised): from 11 s (75 k-points) to 18 s (5×5×5 k-mesh, light settings) on 4 vCPUs (AMD EPYC), summing to 55 s.", "r²SCAN single point, 7 runs (spin-polarised): from 9 s to 26 s (both of those: 24 atoms, 64 k-points, light settings) on 16 vCPUs (AMD EPYC), summing to 96 s.", "r²SCAN relaxation, 2 runs (spin-polarised, 7 steps): 16 s (12 atoms, 144 k-points) and 27 s (24 atoms, 64 k-points) on 16 vCPUs (AMD EPYC).", "r²SCAN single point with band energies (24 atoms, 150 k-points, bands at 63 k-points, spin-polarised): 52 s on 16 vCPUs (Intel Xeon).", "Together these used 55 vCPU-minutes."]}}